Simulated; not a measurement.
{"step": "NH2* + NH* → NH3* + N*", "face": "Pt(111)", "about": "Part of a network of reactions for the thermal atomic layer deposition of Pt on itself. The slab was cut from the crystal at rev-vdW-DF2's lattice (a = 3.954 Å), and is 6.8 Å thick, with its lowest 50% of atoms held. In rev-vdW-DF2's tests of this slab with Cl, CO and an adatom, a finer k-mesh than the energies' moved an energy of adsorption by up to 0.02 eV (1.5%), a wider cell (where the site was the same) by 0.03 eV (1.7%), and more held layers by 0.04 eV (2.7%), where the percentages are of those energies' mean size.", "method": "Plane-wave PAW DFT in our DFT code. rev-vdW-DF2 made the structures and vibrations, from starts that learned potentials proposed, and r²SCAN+rVV10, optB88-vdW and RPBE are single points on those structures. optB88-vdW is close kin to rev-vdW-DF2, so their agreement shows little, and RPBE has no dispersion, so it binds large fragments too weakly. A star marks what is adsorbed. Each fragment is alone in its cell on a clean face, where a film that grows is crowded and rough. Energies are electronic, with no zero-point energy unless they say so. The slab is Pt76, with its lowest 38 atoms held, in a cell of 1.29 nm² by 22.5 Å, with a dipole correction. Its k-mesh is 2×2 shifted for structures and 3×3 shifted for energies, which are extrapolated from a Gaussian smearing of 0.2 eV. Each energy had a search for lower electronic states. rev-vdW-DF2's also tested for a magnet, and the other methods have spin only where it found one. Wavenumbers are with the slab held still, so by the reduced mass the stretch of a bond to one of its atoms is too low, by up to about half where that atom is much the lighter. Reactants and products are each at their lowest found, and apart, from runs that aren't among those timed here. Atoms count as bonded within 1.22 times the sum of their covalent radii plus 0.1 Å, and hollows of different stacking aren't told apart.", "search": "The learned potential PET-MAD began 18 scans and 40 guesses with the bonds half made, and refined the lowest, which it also tried at 24 other places. Another learned potential climbed from 32 copies of the lowest tops. DFT tried 2 of the lowest paths, and a lower one may exist. Moves between sites and conformers are taken to be faster than the step. One calculator jumped between all these structures, which is the likely cause of any warning on its trajectory's energy.", "known_errors": ["Against 15 barriers of small molecules on Ru, Rh, Ir and NiAl, derived from measurements (three are those of functionals that match molecular beams, one of them RPBE), the mean absolute error was 0.41 eV (46% of the mean size) in rev-vdW-DF2, 0.50 (55%) in r²SCAN+rVV10, 0.35 (39%) in optB88-vdW and 0.16 (18%) in RPBE. On average rev-vdW-DF2 put the 7 from the gas 0.56 eV (77%) too low, the 5 splittings on the surface 0.29 eV (31%) too low and the 3 recombinations 0.28 eV (22%) too high. In rev-vdW-DF2, 29 differences between them of over 0.2 eV (0.87 on average) were 58% off, and 86% had the right sign. So rev-vdW-DF2 missed our pass mark (0.2 eV and 25%, with differences under 50% off and 85% right in sign). RPBE met it. Trends between faces are barely tested. No measured case had a halogen, a precursor or a large ligand, or was on Mo or a silicide.", "A random 162 steps were searched again on PET-MAD alone, about three times as hard and from another seed. In rev-vdW-DF2 its top was over 0.1 eV lower (about 14% of a typical barrier) in 24, and that much higher in 11. Only 10 of the lower ones were converged saddles that lead to the products, and those were at most 0.5 eV lower.", "As a test of the program alone, VASP made r²SCAN+rVV10 single points on the same structures for 1099 steps of smaller fragments without spin. Its barriers differed from our DFT code's by a mean 0.004 eV (0.6% of their mean size), and by at most 0.03."], "outcome": "The top is a saddle that was converged on DFT's forces, with a negative curvature along its mode. DFT relaxations from its two sides gave the structures before and after it. Those could stop at 0.05 eV/Å, so either may be a shelf and no true minimum.", "top_above_the_reactants_eV": {"rev-vdW-DF2": 0.96, "r²SCAN+rVV10": 1.11, "optB88-vdW": 0.93, "RPBE": 0.83, "range": "0.28 eV, 29% of their mean size (0.18 eV without RPBE)"}, "reaction_energy_eV": {"rev-vdW-DF2": -0.21, "r²SCAN+rVV10": -0.16, "optB88-vdW": -0.23, "RPBE": -0.38, "range": "0.22 eV, 90% of their mean size (0.07 eV without RPBE)", "signs": "agree"}, "rates": {"about": "By transition-state theory, at kT/h over the highest in free energy of the top and the two sides, with no tunnelling, diffusion or count of equivalent paths. Where two fragments meet, a constant is per site, and is to be multiplied by both coverages. The adsorbate's atoms vibrate harmonically on a rigid slab, with imaginary modes and those under 50 cm⁻¹ raised to that, which understates the entropy of what is loosely bound.", "°C": [200, 300, 400], "forward": {"rev-vdW-DF2_zero_point_change_to_the_top_eV": -0.14, "rev-vdW-DF2_prefactor_over_the_top_at_300_°C_per_s": "1.7e+13", "log10_rate_constant_per_s": {"rev-vdW-DF2": [4.4, 6.0, 7.2], "r²SCAN+rVV10": [2.9, 4.7, 6.0], "optB88-vdW": [4.8, 6.3, 7.4], "RPBE": [5.8, 7.2, 8.1], "range": [2.9, 2.5, 2.1], "range_without_RPBE": [1.9, 1.6, 1.4]}}, "backward": {"rev-vdW-DF2_zero_point_change_to_the_top_eV": -0.14, "rev-vdW-DF2_prefactor_over_the_top_at_300_°C_per_s": "6.0e+11", "log10_rate_constant_per_s": {"rev-vdW-DF2": [0.8, 2.7, 4.1], "r²SCAN+rVV10": [-0.2, 1.9, 3.4], "optB88-vdW": [0.9, 2.8, 4.1], "RPBE": [0.4, 2.4, 3.8], "range": [1.1, 0.9, 0.7], "range_without_RPBE": [1.1, 0.9, 0.7]}}}, "in_rev-vdW-DF2": {"apart": {"NH2*": "N to 2 Pt", "NH*": "N to 3 Pt", "NH3*": "N to 1 Pt", "N*": "N to 3 Pt"}, "along_the_path": {"before": {"eV_against_the_top_on_the_structures_mesh": -0.34, "parting_N4–H5_Å": 1.03, "forming_N1–H5_Å": 3.15, "bonded": "N to 1 Pt; N to 3 Pt"}, "top": {"eV_against_the_top_on_the_structures_mesh": 0.0, "parting_N4–H5_Å": 1.17, "forming_N1–H5_Å": 1.57, "bonded": "N to 1 Pt; N to 3 Pt"}, "after": {"eV_against_the_top_on_the_structures_mesh": -1.2, "parting_N4–H5_Å": 2.68, "forming_N1–H5_Å": 1.03, "bonded": "N to 1 Pt; N to 3 Pt"}}, "at_the_top": {"bonds_to_the_slab_Å": {"N1–Pt(s)": [2.07], "N4–Pt(s)": [2.0, 2.0, 2.03]}, "own_bonds_Å": {"N1–H2": 1.03, "N1–H3": 1.03, "N4–H5": 1.17}, "bader_charge_e": -0.55, "bader_charges_e": {"N1": -0.94, "H2": 0.36, "H3": 0.36, "N4": -0.81, "H5": 0.48}, "work_function_eV": {"clean": 5.95, "with_it": 5.44}, "d_band_centre_of_the_bonded_atoms_when_clean_eV": -2.18, "largest_move_of_a_slab_atom_Å": 0.23, "wavenumbers_cm-1": "934i 148 270 406 455 468 484 643 836 866 1194 1478 1693 3327 3422", "structure_Å": "N1 0.00 0.00 2.13; H2 -0.28 -0.87 2.61; H3 -0.47 0.78 2.61; N4 2.36 0.27 1.10; H5 1.54 0.18 1.93; Pt(s) -0.67 -0.08 0.17; Pt(s) 1.89 -1.32 -0.01; Pt(s) 1.53 1.71 -0.01; Pt(s) 4.18 0.48 0.22"}}, "run_times": ["a search for a fragment's poses with the learned potential PET-MAD (79 atoms): 113 s on 16 vCPUs (AMD EPYC).", "a search for a step's saddles with the learned potential PET-MAD (81 atoms): 1,097 s on 16 vCPUs (AMD EPYC 9755).", "rev-vdW-DF2 search for a saddle and its ends in our DFT code, with the learned potential PET-MAD choosing the steps (81 atoms): 1,668 s on 16 vCPUs (AMD EPYC 9755).", "rev-vdW-DF2 relaxation of a slab in our DFT code (76 atoms): 85 s on 16 vCPUs (Intel Xeon).", "rev-vdW-DF2 single point on a slab in our DFT code, with a search for lower electronic states, 3 runs (76 to 81 atoms): 46 to 899 s each on 16 vCPUs (AMD EPYC, AMD EPYC 9755, Intel Xeon).", "r²SCAN+rVV10 single point on a slab in our DFT code, with a search for lower electronic states, 2 runs (76 to 81 atoms): 208 to 436 s each on 16 vCPUs (AMD EPYC, AMD EPYC 9755).", "optB88-vdW single point on a slab in our DFT code, with a search for lower electronic states, 2 runs (76 to 81 atoms): 71 to 155 s each on 16 vCPUs (AMD EPYC, AMD EPYC 9755).", "RPBE single point on a slab in our DFT code, with a search for lower electronic states, 2 runs (76 to 81 atoms): 78 to 120 s each on 16 vCPUs (AMD EPYC, AMD EPYC 9755).", "searches for saddles and their ends with a learned potential, and not DFT (81 atoms): 17 s on one shared H100.", "rev-vdW-DF2 force constants of an adsorbate by finite differences in our DFT code (81 atoms): 1,291 s on 16 vCPUs (AMD EPYC 9755)."]}